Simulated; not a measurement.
{"formula": "AgP2O6", "space_group": "Cmcm", "property": "electric field gradients and quadrupole couplings", "method": {"name": "r²SCAN", "program": "dft", "known_error": "In our tests on 74 crystals, none a known magnet or with a U, 83 quadrupole couplings lay typically 10% from the measured ones, but small ones can be far off, and in four salts with nearly degenerate d orbitals Fe's Mössbauer splittings were mostly 1.6 to 3 times too large."}, "notes": ["The gradients are for atoms at rest. Vzz is the tensor's principal value of largest size. A coupling is the size of eQVzz/h, for the isotope's tabulated quadrupole moment Q (Stone, IAEA, INDC(NDS)-0833, 2021). A site's number counts its element's sites in the structure's order.", "The gradients are those of the magnetic state, whose order, uneven filling of the orbitals or slight distortion can give a site a gradient or an asymmetry that the structure's symmetry forbids. Where it makes a site's atoms differ, the largest is given. An NQR line leaves out the hyperfine field of that order, which would split it.", "The remaining notes are on the crystal's structure and ground state.", "r²SCAN can choose the wrong magnetic order, or give one to a crystal that really has none."], "caution": "The crystal's structure or ground state is in some doubt; see the notes after the results.", "structure": {"cell": {"a": 10.102, "b": 9.009, "c": 4.985}, "sites": [["Ag", "4c", 0, 0.115, 0.25], ["P", "8g", 0.2176, 0.4134, 0.25], ["O", "8e", 0.3452, 0, 0], ["O", "8g", 0.1346, 0.9259, 0.25], ["O", "8g", 0.1655, 0.2589, 0.25]], "relaxed_in": "r²SCAN", "starting_structure": "a calculated one from the Open Quantum Materials Database"}, "values": {"sites": {"Ag": {"Vzz_1e21_V_per_m2": -9.46, "asymmetry": 0.24}, "P": {"Vzz_1e21_V_per_m2": -6.99, "asymmetry": 0.27}, "O1": {"Vzz_1e21_V_per_m2": 14.2, "asymmetry": 0.35, "Vzz_axis": "at 23° to its shortest bond (to P)", "isotope": "17O", "quadrupole_coupling_size_MHz": 8.8, "highest_NQR_line_MHz": 2.58}, "O2": {"Vzz_1e21_V_per_m2": 9.57, "asymmetry": 0.5, "Vzz_axis": "at 17° to its shortest bond (to P)", "isotope": "17O", "quadrupole_coupling_size_MHz": 5.93, "highest_NQR_line_MHz": 1.7}, "O3": {"Vzz_1e21_V_per_m2": 10.9, "asymmetry": 0.46, "Vzz_axis": "at 14° to its shortest bond (to P)", "isotope": "17O", "quadrupole_coupling_size_MHz": 6.74, "highest_NQR_line_MHz": 1.95}}}, "ground_state": {"method": "r²SCAN", "program": "dft", "energy_above_hull_meV_per_atom": 0, "magnetic_order": "antiferromagnetic"}, "notes_on_the_results": {"notes": ["By Löwdin's projections, O1's p orbital along the axis of Vzz holds 1.47 electrons, and the two across it 1.81 each on average; O2's p orbital along the axis of Vzz holds 1.55 electrons, and the two across it 1.76 each on average; O3's p orbital along the axis of Vzz holds 1.54 electrons, and the two across it 1.78 each on average. These counts move charge from anions to cations, so they compare only between sites with like neighbours, and to about 0.03 electron. In our tests such counts followed large changes of a gradient, but not always those of about 10%.", "The remaining notes are on the crystal's structure and ground state.", "The crystal's relaxation began in space group C2/c with 18 atoms in the primitive cell, and ended within 0.03 Å of the higher symmetry of space group Cmcm.", "Without a U, the gap in r²SCAN of a compound with moments on an open d shell can be several times too narrow."]}, "run_times": {"this_property": ["r²SCAN single point with electric field gradients (36 atoms, 90 k-points, spin-polarised): 61 s on 16 vCPUs (AMD EPYC).", "r²SCAN single point (36 atoms, 90 k-points, spin-polarised): 58 s on 16 vCPUs (AMD EPYC).", "Together these used 32 vCPU-minutes."]}}